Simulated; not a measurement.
{"formula": "Mn3O2F4", "space_group": "P-1", "property": "magnetic ground state among collinear orders", "method": {"name": "r²SCAN+U (U = 1.7 eV on Mn)", "program": "dft", "known_error": "On oxides and halides with a U in our tests, it told rightly whether a magnet has a net moment or is an antiferromagnet in 158 of 184, missed measured ordered moments by 0.3 μB on average, and gave an order to 10 of 11 that really have none. Its competing phases and elements may have used any of our builds. Put on one zero, their energies agreed within 0.13 meV per atom in nine of ten, but about one magnetic run in fifty ended in another state."}, "notes": ["The moments are spins alone, and a site's is that within a sphere whose radius is about 0.4 of its atom's shortest bond.", "A label such as Mn1 counts that element's sites, in the structure's order.", "In our tests on five chlorides and bromides, the gap in r²SCAN with a U was up to 1.5 eV too narrow. We have tested no fluoride, whose gap may be several eV too narrow."], "caution": "Some of these results are doubtful; see the notes after them.", "structure": {"cell": {"a": 4.687, "b": 5.695, "c": 7.869, "alpha": 87.23, "beta": 87.94, "gamma": 89.42}, "sites": [["Mn", "1a", 0, 0, 0], ["Mn", "1e", 0.5, 0.5, 0], ["Mn", "2i", 0.0303, 0.6668, 0.3184], ["Mn", "2i", 0.4515, 0.1663, 0.3243], ["O", "2i", 0.1814, 0.9443, 0.2126], ["O", "2i", 0.2945, 0.4665, 0.2127], ["F", "2i", 0.1913, 0.6148, 0.575], ["F", "2i", 0.2372, 0.2908, 0.9029], ["F", "2i", 0.2742, 0.7915, 0.8947], ["F", "2i", 0.2871, 0.1325, 0.5751]], "relaxed_in": "r²SCAN+U (U = 1.7 eV on Mn)", "starting_structure": "a calculated one from the Materials Project"}, "values": {"magnetic_order": "ferromagnetic", "kind_of_order_is_decided_in_this_method": false, "net_moment_μB_per_formula_unit": 13.0, "magnetisation_T": 1.45, "site_moments_μB": {"Mn1": 3.5, "Mn2": 3.47, "Mn3": 3.49, "Mn4": 4.06, "O1": -0.07, "O2": -0.06, "F1": 0.05, "F2": 0.07, "F3": 0.06, "F4": 0.05}, "list_of_orders": [{"order": "parallel spins", "energy_meV_per_magnetic_atom": 0}, {"order": "spins opposed in none of the Mn1–Mn3 pairs at 3.08 Å, none of the Mn2–Mn4 pairs at 3.11 Å, all of the Mn4–Mn4 pairs at 3.32 Å, none of the Mn2–Mn3 pairs at 3.44 Å, none of the Mn3–Mn4 pairs at 3.48 Å, none of the Mn1–Mn2 pairs at 3.67 Å and none of the Mn1–Mn4 pairs at 3.71 Å", "energy_meV_per_magnetic_atom": 0.6}, {"order": "spins opposed in none of the Mn1–Mn3 pairs at 3.08 Å, all of the Mn2–Mn4 pairs at 3.11 Å, none of the Mn4–Mn4 pairs at 3.32 Å, all of the Mn2–Mn3 pairs at 3.44 Å, none of the Mn3–Mn4 pairs at 3.48 Å, all of the Mn1–Mn2 pairs at 3.67 Å and none of the Mn1–Mn4 pairs at 3.71 Å", "energy_meV_per_magnetic_atom": 19.7}, {"order": "spins opposed in all of the Mn1–Mn3 pairs at 3.08 Å, none of the Mn2–Mn4 pairs at 3.11 Å, none of the Mn4–Mn4 pairs at 3.32 Å, none of the Mn2–Mn3 pairs at 3.44 Å, none of the Mn3–Mn4 pairs at 3.48 Å, all of the Mn1–Mn2 pairs at 3.67 Å and all of the Mn1–Mn4 pairs at 3.71 Å", "energy_meV_per_magnetic_atom": 29}]}, "ground_state": {"method": "r²SCAN+U", "program": "dft", "energy_above_hull_meV_per_atom": 46}, "notes_on_the_results": {"notes": ["By their coarse meshes of k-points, the list's energies can be several meV off.", "Another structure of this formula, one from the Materials Project in space group P4_2/mnm, lies 15 meV per atom below the crystal.", "The magnetic order is undecided, since the lowest states are too close to rank with confidence. The values are for one of them.", "This is the lowest state found from 46 collinear starts. The list's distances and energies, per Mn, are from rougher runs with fewer k-points, on the structure relaxed from parallel spins. The best other state turns over less often than the simplest orders do, as with two layers up and two down, or unevenly, as with one spin in four. Against parallel spins, the lowest of the simplest lies at +19.7 meV per Mn in the rougher runs. In the rougher runs, an opposed order at +0.6 meV per Mn has a gap in r²SCAN+U that is 0.08 eV wider than parallel spins'. The list leaves out further states, from +20 up.", "The electrons with a U may settle in several states, and this is the lowest that a search found in this cell."]}}